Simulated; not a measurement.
{"material": "amorphous SiO₂/largely crystalline HfO₂ with an oxide layer of 75% Ce and 25% V", "family": "dipole layers between amorphous silica and largely crystalline hafnia", "design": {"dopant": "V", "codopant": "Ce", "share": 75}, "added_cations_1e14_per_cm2": {"Ce": 5.44, "V": 1.81}, "method": "Learned potentials made this structure. NEP89 quenched the two films, and PET-MAD relaxed them, and then, with every mass set to 25 u, melted the middle of the stack at 5000 K, held it at 3200 K for 4.5 ps, cooled it to 1400 K in 9 ps and then to 100 K, and relaxed it. r²SCAN at 500 eV (PAW, Γ point, dipole correction) then relaxed it for up to 12 steps, towards 0.12 eV/Å. Atoms tagged 0 stayed where the potentials put them, and those tagged 2 moved as one body. The undoped stacks' and crystalline oxides' values were calculated beforehand in the DFT code, with the same PAW files. A threshold shift is the vacuum step of a blank, which is the same stack with a layer of HfO₂, less this stack's.", "check_against_measurements": "This method missed its check: for six elements, differences between mean shifts were 0.32 V off, where 0.25 was allowed and predicting no change gives 0.44. That supports a large change's direction, and not its size. The other quantities are unchecked. No measured shift was compared for Ce. No measured shift was compared for V.", "limits": "There is no silicon channel, gate metal or fixed charge, and the layer was put at the interface by hand. The potentials have no explicit long-range electrostatics. PET-MAD's energies favour large dipoles more than r²SCAN's do, so it probably exaggerates differences between layers. The slab's free faces can set its gap. The melt's height is fixed by an assumed volume for each oxide, which the added thickness mostly repeats.", "note": "This is one small glass. Its step scatters from glass to glass by 0.6 to 1.2 V, depending on the layer, so only the mean of many is a prediction. A state's shares are as the DFT code divides it among the atoms, and another division would give other shares.", "zero_of_the_shifts": "The blank only adds HfO₂ to HfO₂, which should shift nothing, yet its vacuum step lies 0.26 ± 0.05 V from that of the stack with no layer, for an unknown cause. So the zero of these shifts is unsure by about that much, and those from the blank were mostly more negative than the measured ones.", "threshold_shift_of_all_cells_V": {"mean": -0.461, "standard_error": 0.061, "cells": 122, "mean_from_the_stack_with_no_layer": -0.198}, "r2SCAN": {"vacuum_step_hafnia_less_silica_eV": -1.647, "slab_gap_eV": 1.415, "highest_filled_state_shares": {"O": 0.96, "Si": 0.0, "Hf": 0.04, "V": 0.0, "Ce": 0.0}, "lowest_empty_state_shares": {"O": 0.03, "Si": 0.0, "Hf": 0.0, "V": 0.0, "Ce": 0.96}, "threshold_shift_V": -0.738, "largest_force_left_eV_per_angstrom": 0.107, "dopants": {"Ce": {"effective_coordination_number": 4.81, "oxygen_bond_angstrom": 2.227, "share_of_its_oxygens_on_Si": 0.46, "share_of_its_oxygens_on_Hf": 0.62}, "V": {"effective_coordination_number": 3.91, "oxygen_bond_angstrom": 1.711, "share_of_its_oxygens_on_Si": 0.12, "share_of_its_oxygens_on_Hf": 0.88}}, "Si_O_Si_bridges": 39, "oxygens_on_one_Si": 18, "O_O_bonds": 0}, "structure_from_the_learned_potentials": {"cell_angstrom": [10.5, 10.5, 30.0], "elements": "O Si Si Si O O O Si O O O Si Si O Si O Si Si Si O Si O O Si O O O Si Si O O O O O Si O O Si O O Si O O O O Si O O Si O O O O Si O Si O O O Si Si O O Si O O O O O O O O Hf O O Hf O O O O Hf O O Hf Hf O Hf O O O Hf O Hf O O O O O Hf O Hf O O O Hf O O Hf O O Hf Hf O O Hf O O O O Hf Hf O O O O Hf O Hf O O Hf O O O Hf O O O Hf O Hf O O Hf V O O Ce Ce O V Ce O O Ce O O O O O O O O O Ce O Ce O O", "tags": "1110001111100100011011100101100111000101100000110010101100000111001000012121221112122112221111122121211122121111212222112211112222121122222211211111111111111111111111111", "positions_angstrom": [[3.986, 5.496, 12.106], [4.475, 4.114, 11.475], [6.665, 6.99, 9.264], [1.159, 3.825, 6.083], [6.919, 7.622, 6.099], [6.469, 1.469, 6.32], [10.409, 4.335, 10.1], [7.475, 4.333, 10.704], [10.491, 6.966, 14.067], [7.7, 0.398, 11.254], [4.225, 0.528, 11.025], [8.874, 3.632, 6.408], [10.361, 4.846, 8.584], [9.818, 9.66, 12.613], [3.841, 4.795, 5.887], [1.033, 4.197, 7.67], [7.846, 0.888, 6.997], [8.257, 1.283, 10.014], [3.299, 9.913, 10.296], [4.77, 3.497, 5.488], [0.479, 5.399, 14.133], [9.865, 0.998, 10.073], [1.961, 5.193, 14.687], [8.081, 8.376, 6.982], [1.217, 0.791, 8.32], [8.556, 4.912, 11.772], [1.856, 8.238, 7.5], [1.152, 6.759, 17.414], [0.463, 0.009, 9.469], [8.982, 2.022, 6.702], [10.392, 9.069, 8.952], [7.362, 5.534, 9.6], [2.209, 3.094, 19.024], [6.097, 4.087, 11.504], [2.26, 1.358, 7.217], [3.602, 4.779, 7.486], [3.718, 9.927, 8.71], [2.08, 0.549, 14.542], [2.317, 4.683, 5.294], [7.921, 2.872, 10.104], [10.125, 5.222, 11.45], [7.567, 8.204, 8.542], [1.594, 2.268, 6.068], [10.159, 4.002, 5.457], [4.715, 6.122, 5.565], [6.066, 3.047, 6.371], [1.433, 7.453, 18.861], [3.321, 8.476, 11.026], [0.318, 7.854, 7.976], [0.245, 6.421, 8.75], [1.658, 10.196, 10.541], [8.157, 9.908, 6.441], [1.134, 1.789, 14.776], [4.162, 3.597, 8.428], [4.475, 5.928, 17.635], [8.504, 0.167, 12.668], [7.372, 3.883, 5.847], [3.384, 2.216, 8.029], [7.768, 0.681, 8.583], [3.17, 9.232, 7.334], [5.41, 7.195, 6.575], [3.996, 4.009, 9.937], [4.38, 8.164, 20.436], [4.073, 1.284, 12.476], [5.585, 6.609, 8.09], [2.811, 0.039, 6.441], [3.825, 2.865, 12.245], [9.612, 7.793, 6.855], [8.996, 4.578, 7.731], [4.389, 8.449, 6.643], [5.712, 3.369, 7.943], [2.715, 7.657, 13.477], [4.235, 0.01, 24.277], [1.756, 5.206, 21.069], [5.708, 0.011, 22.892], [3.112, 0.216, 20.579], [2.943, 8.767, 24.649], [8.228, 7.009, 22.698], [5.107, 3.448, 18.989], [4.879, 8.976, 13.894], [8.665, 1.053, 17.589], [8.231, 3.51, 22.699], [9.122, 0.538, 15.644], [4.235, 3.51, 24.28], [6.819, 5.263, 23.183], [4.47, 1.8, 20.696], [5.96, 7.145, 16.601], [5.702, 7.011, 22.89], [0.136, 1.76, 24.7], [0.136, 8.761, 24.702], [5.817, 5.278, 19.167], [6.26, 7.576, 18.698], [0.501, 9.437, 19.159], [7.201, 1.698, 20.976], [4.807, 6.403, 15.059], [2.982, 0.011, 22.691], [5.383, 8.759, 24.705], [6.495, 1.108, 17.039], [9.487, 3.51, 24.28], [3.362, 0.208, 15.495], [1.569, 5.265, 23.178], [1.964, 1.802, 21.139], [7.43, 10.417, 18.923], [9.758, 0.944, 19.504], [1.572, 1.762, 23.177], [0.451, 7.013, 22.887], [3.071, 3.316, 16.464], [6.822, 1.76, 23.185], [1.565, 5.156, 17.45], [0.22, 2.591, 17.167], [3.346, 3.486, 20.624], [6.031, 1.636, 19.188], [5.707, 3.511, 22.893], [7.564, 8.138, 15.873], [1.572, 8.763, 23.175], [0.456, 0.012, 22.886], [0.134, 5.262, 24.702], [5.381, 5.262, 24.706], [4.883, 10.351, 19.28], [8.463, 10.369, 20.637], [9.485, 7.011, 24.279], [8.233, 0.004, 22.699], [8.38, 2.821, 16.212], [9.956, 4.452, 15.01], [7.101, 4.944, 20.714], [3.384, 5.352, 16.008], [2.98, 3.513, 22.696], [9.49, 0.008, 24.279], [8.194, 5.263, 24.653], [8.196, 1.763, 24.654], [2.667, 6.904, 20.593], [2.94, 5.266, 24.649], [10.16, 6.87, 16.879], [9.721, 8.916, 20.538], [6.821, 8.761, 23.183], [2.976, 7.02, 22.693], [0.455, 3.513, 22.887], [2.944, 1.763, 24.648], [4.232, 7.012, 24.278], [5.384, 1.76, 24.705], [3.31, 8.652, 15.189], [6.843, 8.969, 21.028], [8.194, 8.76, 24.656], [9.739, 2.334, 14.775], [5.725, 8.846, 19.716], [0.47, 4.633, 12.689], [1.331, 9.563, 14.691], [5.976, 0.053, 15.206], [9.482, 8.788, 15.417], [2.345, 7.252, 16.402], [1.71, 3.363, 17.478], [8.798, 3.478, 20.489], [1.92, 8.84, 21.019], [9.72, 4.688, 19.132], [4.751, 7.426, 12.39], [4.884, 8.816, 16.517], [7.604, 9.927, 13.794], [2.687, 0.608, 13.03], [5.286, 1.182, 13.528], [0.048, 6.782, 11.325], [4.17, 5.458, 20.399], [8.966, 1.671, 13.116], [9.897, 9.628, 17.514], [2.071, 0.069, 18.947], [1.034, 8.351, 12.361], [7.046, 5.488, 17.431], [8.98, 4.627, 17.148], [7.838, 2.745, 18.684], [6.052, 7.521, 10.652]]}, "structure_after_r2SCAN": {"cell_angstrom": [10.5, 10.5, 30.0], "elements": "O Si Si Si O O O Si O O O Si Si O Si O Si Si Si O Si O O Si O O O Si Si O O O O O Si O O Si O O Si O O O O Si O O Si O O O O Si O Si O O O Si Si O O Si O O O O O O O O Hf O O Hf O O O O Hf O O Hf Hf O Hf O O O Hf O Hf O O O O O Hf O Hf O O O Hf O O Hf O O Hf Hf O O Hf O O O O Hf Hf O O O O Hf O Hf O O Hf O O O Hf O O O Hf O Hf O O Hf V O O Ce Ce O V Ce O O Ce O O O O O O O O O Ce O Ce O O", "tags": "1110001111100100011011100101100111000101100000110010101100000111001000012121221112122112221111122121211122121111212222112211112222121122222211211111111111111111111111111", "positions_angstrom": [[4.004, 5.413, 12.16], [4.476, 4.046, 11.481], [6.676, 6.978, 9.251], [1.159, 3.825, 6.083], [6.919, 7.622, 6.099], [6.469, 1.469, 6.32], [10.41, 4.334, 10.106], [7.476, 4.302, 10.7], [10.506, 6.883, 14.142], [7.733, 0.391, 11.304], [4.241, 0.41, 11.078], [8.874, 3.632, 6.408], [10.361, 4.846, 8.584], [9.843, 9.622, 12.615], [3.841, 4.795, 5.887], [1.033, 4.197, 7.67], [7.846, 0.888, 6.997], [8.267, 1.256, 10.026], [3.292, 9.854, 10.293], [4.77, 3.497, 5.488], [0.484, 5.309, 14.189], [9.875, 0.984, 10.083], [1.97, 5.109, 14.751], [8.081, 8.376, 6.982], [1.217, 0.791, 8.32], [8.547, 4.86, 11.793], [1.856, 8.238, 7.5], [1.186, 6.617, 17.54], [0.474, 0.003, 9.47], [8.982, 2.022, 6.702], [10.392, 9.069, 8.952], [7.372, 5.525, 9.616], [2.246, 2.949, 19.151], [6.098, 4.039, 11.492], [2.26, 1.358, 7.217], [3.602, 4.779, 7.486], [3.718, 9.927, 8.71], [2.107, 0.411, 14.6], [2.317, 4.683, 5.294], [7.934, 2.846, 10.107], [10.111, 5.184, 11.474], [7.567, 8.204, 8.542], [1.594, 2.268, 6.068], [10.159, 4.002, 5.457], [4.715, 6.122, 5.565], [6.066, 3.047, 6.371], [1.454, 7.302, 18.991], [3.286, 8.398, 10.994], [0.318, 7.854, 7.976], [0.245, 6.421, 8.75], [1.666, 10.178, 10.545], [8.157, 9.908, 6.441], [1.176, 1.652, 14.89], [4.162, 3.597, 8.428], [4.498, 5.76, 17.719], [8.527, 0.114, 12.725], [7.372, 3.883, 5.847], [3.384, 2.216, 8.029], [7.768, 0.681, 8.583], [3.17, 9.232, 7.334], [5.41, 7.195, 6.575], [3.985, 3.987, 9.946], [4.392, 8.026, 20.608], [4.07, 1.195, 12.508], [5.585, 6.609, 8.09], [2.811, 0.039, 6.441], [3.851, 2.771, 12.233], [9.612, 7.793, 6.855], [8.996, 4.578, 7.731], [4.389, 8.449, 6.643], [5.712, 3.369, 7.943], [2.736, 7.585, 13.485], [4.281, -0.151, 24.451], [1.79, 5.043, 21.241], [5.754, -0.15, 23.066], [3.124, 0.048, 20.738], [2.989, 8.606, 24.823], [8.274, 6.848, 22.871], [5.131, 3.28, 19.109], [4.929, 8.833, 13.97], [8.643, 0.891, 17.722], [8.277, 3.349, 22.873], [9.2, 0.399, 15.785], [4.282, 3.349, 24.453], [6.866, 5.102, 23.357], [4.489, 1.656, 20.854], [5.961, 7.017, 16.716], [5.749, 6.85, 23.064], [0.182, 1.599, 24.874], [0.182, 8.6, 24.876], [5.805, 5.104, 19.267], [6.231, 7.452, 18.819], [0.489, 9.296, 19.302], [7.228, 1.537, 21.148], [4.768, 6.332, 15.173], [3.028, -0.15, 22.865], [5.429, 8.598, 24.879], [6.576, 0.894, 17.146], [9.534, 3.349, 24.454], [3.396, 0.042, 15.537], [1.615, 5.104, 23.352], [1.994, 1.65, 21.297], [7.419, 10.254, 19.098], [9.779, 0.713, 19.613], [1.619, 1.601, 23.35], [0.498, 6.852, 23.061], [3.08, 3.184, 16.548], [6.869, 1.599, 23.359], [1.58, 5.008, 17.565], [0.243, 2.477, 17.274], [3.347, 3.334, 20.791], [6.05, 1.479, 19.392], [5.754, 3.35, 23.066], [7.598, 7.927, 15.945], [1.618, 8.602, 23.349], [0.503, -0.149, 23.06], [0.18, 5.101, 24.876], [5.427, 5.101, 24.879], [4.887, 10.202, 19.453], [8.477, 10.197, 20.802], [9.531, 6.85, 24.453], [8.28, -0.157, 22.873], [8.403, 2.699, 16.343], [9.983, 4.336, 15.073], [7.1, 4.778, 20.836], [3.381, 5.221, 16.095], [3.026, 3.352, 22.869], [9.536, -0.153, 24.452], [8.24, 5.102, 24.827], [8.242, 1.602, 24.828], [2.673, 6.755, 20.76], [2.986, 5.106, 24.823], [10.202, 6.725, 16.975], [9.715, 8.734, 20.672], [6.867, 8.6, 23.356], [3.022, 6.859, 22.867], [0.501, 3.352, 23.061], [2.99, 1.602, 24.822], [4.278, 6.851, 24.452], [5.43, 1.599, 24.879], [3.339, 8.479, 15.238], [6.861, 8.802, 21.19], [8.24, 8.599, 24.829], [9.777, 2.2, 14.923], [5.738, 8.7, 19.877], [0.473, 4.612, 12.711], [1.347, 9.429, 14.728], [5.958, -0.068, 15.264], [9.509, 8.656, 15.522], [2.362, 7.13, 16.516], [1.746, 3.215, 17.601], [8.795, 3.396, 20.63], [1.929, 8.689, 21.184], [9.734, 4.564, 19.241], [4.74, 7.379, 12.356], [4.914, 8.696, 16.584], [7.642, 9.856, 13.858], [2.682, 0.526, 13.079], [5.262, 1.077, 13.58], [-0.016, 6.759, 11.363], [4.167, 5.319, 20.492], [9.002, 1.591, 13.248], [9.905, 9.422, 17.627], [2.093, -0.098, 19.109], [1.034, 8.291, 12.373], [7.069, 5.356, 17.569], [9.012, 4.534, 17.241], [7.859, 2.572, 18.846], [6.046, 7.506, 10.637]]}, "run_times": ["melt and quench of 2 cells with the learned potential PET-MAD, 64 runs (169 atoms): 2,076 to 7,426 s each on 4 vCPUs (AMD EPYC, Intel Xeon).", "r²SCAN relaxation, 126 runs (169 atoms): 527 to 4,284 s each on 16 vCPUs (AMD EPYC, Intel Xeon).", "HSE06 single point, 4 runs (169 atoms): 1,064 to 1,341 s each on 16 vCPUs (AMD EPYC, Intel Xeon).", "r²SCAN relaxation, with no result as it passed its time limit: 21,604 s on 16 vCPUs (Intel Xeon)."]}